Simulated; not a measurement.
{"title": "A matched pair for the selective deposition of HfO₂: Hf(NMe₂)₄, with benzotriazole as the inhibitor, on W(110) and on HfO₂", "precursor": "Hf(NMe₂)₄ [tetrakis(dimethylamido)hafnium]", "inhibitor": "benzotriazole", "co-reactant": "H₂O [water]", "series": ["Selective deposition: Hf(NMe₂)₄ [tetrakis(dimethylamido)hafnium], after each inhibitor, on two surfaces. The first is bare W(110), and the second is amorphous HfO₂ with 6.7 OH per nm²"], "method": "Plane-wave PAW DFT, on periodic slabs. Learned potentials quenched any glass and proposed the poses and paths, and r²SCAN+rVV10 refined the lowest, so it gives the structures, bond lengths and charges. The other functionals' energies are single points on those structures, with hybrids only where the slab has a gap. A lower pose or path may exist, and only a few sorts of first reaction were searched. On a layer those were up to three sorts at what is left of the surface, and one attack on the inhibitor.", "known_errors": "Such calculations failed our test of whether they predict a measured selectivity. A kinetic rule, which we fixed beforehand, turned their energies into a call of growth on one surface, on the other, or with no selectivity. It was right for 22 of 50 published cases (44%), where always saying “no selectivity” is right for 25. Of the 25 selective cases it got 6 and had 3 backwards, and it called 9 of the other 25 selective. Where all the functionals agreed it was right for 19 of 38. On 24 further cases it got 11, as does that same guess. This tests the slabs, the energies and that rule together, and says nothing of any one energy's accuracy. The simpler comparisons of rates that are given here weren't tested themselves, and neither they nor the methods' agreement should be read as a forecast of whether or where a film grows. Each surface is one small, ideal patch, which is taken to stay as it is. A rate is that of the most reactive site that was found, however scarce, so a face with few such sites can seem as reactive as one with many. Steps, grain boundaries, dirt, later reactions, the precursor's decomposition in the gas and the growth of nuclei are left out, so a ratio of first steps' rates isn't a film's selectivity. This method's transition states missed our check against measurements: r²SCAN+rVV10 put 18 of 19, mostly of small molecules on silicon and metals, lower against the gas than experiments do, and was off by 0.38 eV on average (76% of their mean size, or 3.7 decades in a rate at 250 °C), and rev-vdW-DF2 by 0.30 eV (59%). A second check judged r²SCAN+rVV10's mean errors by pass marks that we fixed beforehand. Its measurements are mostly of small molecules, and its desorptions mostly of weakly bound ones, near 200 K. The 55 free-energy barriers to desorption from metals were 22% off, mostly too high, which passes, but is no better than guessing one value for all (rev-vdW-DF2 was 30% off, mostly too low, and misses). Without Au and Ag r²SCAN+rVV10's error is 32%, which would miss. The 31 on bare oxides and graphite were 18% off, which passes (rev-vdW-DF2 was 29% off, and misses). The 20 prefactors of desorption were 1.5 decades off, mostly too high, which only just passes, but is no better than guessing one value for all. The 16 free-energy barriers to a first reaction on metals were 26% off, mostly too low, which misses (rev-vdW-DF2 was 26% off, mostly too low, and misses). The 14 free-energy barriers to a layer's decomposition on metals were 51% off, mostly too high, which misses, and is no better than guessing one value for all (rev-vdW-DF2 was 50% off, and misses). The worst was four times too high, in a perfect layer that left its fragments no free site, and 3 more layers gave no value. The 10 chances that a precursor reacts at a collision were 4.2 decades off, too high in 8, which misses, and is no better than guessing one value for all (rev-vdW-DF2 was 4.0 decades off, too high in 8, and misses). About half of those references are our estimates from the dose that saturates a face, whereas the calculation is for its best site. The 12 chances that H₂ or CH₄ reacts at a collision with a metal were 1.6 decades off, too high in 12, which passes (rev-vdW-DF2 was 1.0 decades off, too high in 10, and passes). The 43 full layers' densities were 27% off, which misses. On metals the outcome was right for 42 of 43 molecules that react on heating, and 18 of 27 that leave whole, which misses. Another 5 of its slowest cases hadn't ended. No rate was checked for a precursor of Mo, Ru or Hf, on a native oxide, or for any precursor on a layer.", "definitions": "Energies are electronic ones, in eV, with no zero-point term. A binding energy, a top and a reaction energy count from the surface and the molecule apart, and are negative where they lie lower. A reaction's top is its highest saddle, or what stands in for one, and its products may lie higher still. Its barrier is that top above the whole molecule's bound state, as it's given. No barrier was searched between that state and the gas or a path's start, so the desorption barrier is taken as the binding's size. A reaction's values are those of the site where its path was followed, and its product may lie lower at another. A table of the fastest reaction's rates takes each method's own fastest at each temperature. But on a layer each reaction's way in from the gas was followed too, and gives the top where it's the harder step. A layer's loss counts from the intact layer, with any co-reactant apart. It's that of one of the better-held molecules, so a weaker one may go sooner, and the last ones later. A method that has no value for it is given r²SCAN+rVV10's in the fates. Those and the uptakes are a freshly dosed layer's, before any co-reactant. A star marks what is bound to the surface, and ·H a molecule or ligand that has taken up a hydrogen.", "rates": {"about": "Rates are by transition-state theory, from each named method's energies on r²SCAN+rVV10's structures, with a value for each temperature. The spread is the range of the methods' logarithms. rev-vdW-DF2 and optB88-vdW are close kin, so their agreement shows little. Gases are ideal, with their translation, rigid rotation, symmetry number and spin. Calculated vibrations are r²SCAN+rVV10's harmonic ones, of the whole molecule and of the surface's light atoms that it engages. A small imaginary one counts as real, and any under 50 cm⁻¹ is raised to that. Estimated vibrations come from a rule of ours, which turns a gas's rigid motions into soft vibrations and is fitted to calculated ones, so their prefactors are only typical ones. On 919 calculated states, most of them outside that fit, it misses the free energy's thermal part by 12% on average (about 13-fold in a rate at 280 °C), and by far more with bulky ligands, so it's shifted to match a like calculated state where there is one. For a bulky precursor that is bonded or reacting on an insulator's layer, that shift instead comes from fits of ours to how tightly its structure is held, made on about 4,000 calculated states. With each face left out in turn, they miss those states' thermal part by 5% on average (about threefold in a rate at 250 °C). They're less sure in the most crowded states, and at a top that is no saddle. On a conductor's layer the same fits are used, and are less sure, since they were made on insulators. They're corrected there by half of their mean miss on the clean face, for that precursor or else for others. Every site is taken to cover 0.2 nm², to match the calculated one, to ignore its neighbours and to trap each molecule that strikes it while it's empty. Desorption follows from that by detailed balance. “At once” marks a constant over kT/h, about 10¹³ s⁻¹, where this theory fails and no spread is given. A reaction's rate is how fast an unreacted site is converted for good, if that were its only reaction. A product can fall back until its by-product leaves, or until a further step uses it up, which is assumed to take a second. Only the time that a site spends unreacted is counted, so a rate can exceed that step's. A layer's group that leaves as a molecule counts as lost only once it's in the gas. An H atom that splits off an arriving molecule on a metal is assumed not to return. The rate includes the wait for a molecule, so it can't exceed the collisions, and methods that all reach that limit may still differ on the barrier. Tunnelling, other conformers and a weakly bound molecule's free gliding are left out, so the spread isn't the whole error. These are single steps on an ideal face, and not rates of growth.", "celsius": [150, 250, 350], "pressures_Pa": {"precursor": 10, "inhibitor": 100, "co-reactant": 100}}, "surfaces": {"W(110)": {"is": "bare W(110)", "work_function_eV": {"r²SCAN+rVV10": 4.99}}, "HfO₂": {"is": "amorphous HfO₂ with 6.7 OH per nm²", "note": "This is one patch of 1.2 nm² of one glass, whose sites differ from each other and from other patches'.", "slab's_band_edges_from_the_vacuum_eV": {"r²SCAN+rVV10": {"highest_filled": -5.69, "lowest_empty": -1.4}, "HSE06-D3(BJ)": {"highest_filled": -6.39, "lowest_empty": -1.07}}}}, "precursor_on_the_clean_surfaces": {"W(110)": {"cell": "1.13 nm², 64 atoms before the gas, 3×3 k-points and 510 eV", "whole_molecule": {"held_by": "3 bonds between its Hf and the face's W and 3 bonds between its N and the face's W", "shortest_distances_Å": {"its Hf to the face's W": 2.97, "its N to the face's W": 2.3}, "its_most_stretched_bond": "Hf–N, by 7%", "bader_charge_of_the_bound_molecule_e": -0.37, "binding_energy_eV": {"r²SCAN+rVV10": -4.02, "rev-vdW-DF2": -3.41, "optB88-vdW": -3.36, "spread": "0.66 eV (16%)"}, "vibrations": "calculated", "desorption": {"log10_rate_constant_per_second": {"r²SCAN+rVV10": [-23.7, -14.6, -8.5], "rev-vdW-DF2": [-16.6, -8.8, -3.6], "optB88-vdW": [-15.9, -8.3, -3.2], "spread": [7.8, 6.3, 5.3]}}}, "fastest_reaction_by_r²SCAN+rVV10_at_250_C": {"equation": "Hf(NMe₂)₄ → C₈H₂₃HfN₄* + H*, by C–H scission", "sort": "scission of one of its C–H bonds", "lengths_at_its_top_Å": {"C–H, parting": 1.48}, "bader_charge_of_the_gas's_atoms_at_its_end_e": -1.24, "reaction_energy_eV": {"r²SCAN+rVV10": -4.89, "rev-vdW-DF2": -4.13, "optB88-vdW": -3.96, "spread": "0.93 eV (19%)"}, "vibrations": "calculated"}, "other_reactions": [{"equation": "Hf(NMe₂)₄ → Hf(NMe₂)₃* + NMe₂*", "doubts": ["Some of these results are doubtful; see the notes after them."], "r²SCAN+rVV10": {"reaction_energy_eV": -4.24}, "notes_on_the_results": {"doubts": ["At 250 °C its product mostly falls back.", "One of its bonds parts where no saddle was located, so its saddle is that of another stage."]}}]}, "HfO₂": {"doubts": ["Some of these results are doubtful; see the notes after them."], "whole_molecule": {"held_by": "1 bond between its Hf and the face's O, 1 bond between its N and the face's Hf and 1 hydrogen bond between its N and the face's H", "shortest_distances_Å": {"its Hf to the face's O": 2.13, "its N to the face's Hf": 2.33, "its N to the face's H": 1.88}, "its_most_stretched_bond": "Hf–N, by 11%", "bader_charge_of_the_bound_molecule_e": 0.07, "binding_energy_eV": {"r²SCAN+rVV10": -2.19, "rev-vdW-DF2": -1.83, "optB88-vdW": -2.14, "HSE06-D3(BJ)": -2.18, "ωB97M-V": -2.24, "spread": "0.41 eV (19%)"}, "vibrations": "calculated", "desorption": {"log10_rate_constant_per_second": {"r²SCAN+rVV10": [-2.5, 2.2, 5.5], "rev-vdW-DF2": [1.7, 5.7, 8.3], "optB88-vdW": [-1.9, 2.7, 5.9], "HSE06-D3(BJ)": [-2.4, 2.3, 5.5], "ωB97M-V": [-3.2, 1.7, 5.0], "spread": [4.9, 4.0, 3.3]}}}, "fastest_reaction_by_r²SCAN+rVV10_at_250_C": {"equation": "O–H* + Hf(NMe₂)₄ → O–Hf(NMe₂)₃* + HNMe₂", "doubts": ["Some of these results are doubtful; see the notes after them."], "sort": "exchange of its NMe₂ with the face's O–H", "lengths_at_its_top_Å": {"O–H, parting": 1.1, "H–N, forming": 1.5, "Hf–O, forming": 2.56}, "desorption_barrier_of_the_by_product_eV": {"r²SCAN+rVV10": 1.08, "rev-vdW-DF2": 0.94, "optB88-vdW": 1.08, "HSE06-D3(BJ)": 0.92, "ωB97M-V": 1.17, "spread": "0.25 eV (23%)"}, "vibrations": "calculated and estimated", "notes_on_the_results": {"doubts": ["Another proposed path, which might be lower, came to nothing in DFT."]}}, "other_reactions": [{"equation": "Hf(NMe₂)₄ → HfC₈H₂₄N₄(H)*, with what it took from the face in brackets", "no_result": "DFT followed it, but its top, its product or its rate was unsound, so its values are left out. As calculated it wasn't clearly faster than those that are given, though it might be."}, {"equation": "Hf(NMe₂)₄ → Hf(NMe₂)₃* + NMe₂*", "no_result": "DFT followed it, but its top, its product or its rate was unsound, so its values are left out. As calculated it wasn't clearly faster than those that are given, though it might be."}], "notes_on_the_results": {"doubts": ["The face has rearranged under the bound molecule, in that 1 of its Hf–O bonds parted. The binding includes that, and no barrier to it was searched for."]}}}, "inhibitor_on_the_clean_surfaces": {"W(110)": {"cell": "1.13 nm², 64 atoms before the gas, 3×3 k-points and 510 eV", "whole_molecule": {"held_by": "8 bonds between its C and the face's W and 4 bonds between its N and the face's W", "shortest_distances_Å": {"its C to the face's W": 2.2, "its N to the face's W": 2.17}, "its_most_stretched_bond": "N–N, by 13%", "bader_charge_of_the_bound_molecule_e": -1.95, "binding_energy_eV": {"r²SCAN+rVV10": -4.29, "rev-vdW-DF2": -3.74, "optB88-vdW": -3.42, "spread": "0.87 eV (20%)"}, "vibrations": "calculated", "desorption": {"log10_prefactor_per_second_at_250_C": 19.8, "log10_rate_constant_per_second": {"r²SCAN+rVV10": [-32.0, -22.1, -15.4], "rev-vdW-DF2": [-25.4, -16.8, -10.9], "optB88-vdW": [-21.7, -13.7, -8.4], "spread": [10.3, 8.4, 7.0]}}}, "fastest_reaction_by_r²SCAN+rVV10_at_250_C": {"equation": "benzotriazole → C₆H₅N₃*, with its ring open", "sort": "scission of its N–N bond", "lengths_at_its_top_Å": {"N–N, parting": 1.84}, "bader_charge_of_the_gas's_atoms_at_its_end_e": -2.5, "vibrations": "calculated", "log10_prefactor_per_second_at_250_C": 13.3}, "other_reactions": [{"equation": "benzotriazole → C₆H₄N₃* + H*, by C–H scission"}]}, "HfO₂": {"whole_molecule": {"held_by": "1 bond between its N and the face's Hf, 1 hydrogen bond between its N and the face's H and 1 hydrogen bond between its H and the face's O", "shortest_distances_Å": {"its N to the face's Hf": 2.47, "its N to the face's H": 1.94, "its H to the face's O": 2.02}, "bader_charge_of_the_bound_molecule_e": 0.05, "binding_energy_eV": {"r²SCAN+rVV10": -1.6, "rev-vdW-DF2": -1.4, "optB88-vdW": -1.62, "HSE06-D3(BJ)": -1.71, "ωB97M-V": -1.63, "spread": "0.31 eV (19%)"}, "vibrations": "calculated", "desorption": {"log10_prefactor_per_second_at_250_C": 18.5, "log10_rate_constant_per_second": {"r²SCAN+rVV10": [0.7, 4.1, 6.4], "rev-vdW-DF2": [3.2, 6.1, 8.1], "optB88-vdW": [0.5, 4.0, 6.3], "HSE06-D3(BJ)": [-0.6, 3.1, 5.5], "ωB97M-V": [0.5, 3.9, 6.2], "spread": [3.8, 3.0, 2.6]}}}, "fastest_reaction_by_r²SCAN+rVV10_at_250_C": {"equation": "benzotriazole → C₆H₄N₃* + H*, by N–H scission", "doubts": ["Some of these results are doubtful; see the notes after them."], "sort": "scission of its N–H bond", "lengths_at_its_top_Å": {"N–H, parting": 1.28, "H–O, forming": 1.2, "N–Hf, forming": 2.54}, "bader_charge_of_the_gas's_atoms_at_its_end_e": -0.11, "vibrations": "calculated", "log10_prefactor_per_second_at_250_C": 12.7, "notes_on_the_results": {"doubts": ["By r²SCAN+rVV10 at 250 °C its product mostly falls back, so its rate rests on the assumed further step, and would be higher if that is quicker."]}}, "other_reactions": [{"equation": "OH* + benzotriazole → C₆H₄N₃* + H₂O", "doubts": ["Some of these results are doubtful; see the notes after them."], "r²SCAN+rVV10": {"reaction_energy_with_the_by_product_in_the_gas_eV": 0.71}, "notes_on_the_results": {"doubts": ["At 250 °C its product mostly falls back.", "Its rate has the by-product leave before the product takes its settled form. If the two go together, the reaction may last more readily than its rate says, by up to 6.9 decades in r²SCAN+rVV10 at 250 °C.", "A path with a saddle 0.30 eV lower was passed over, for its poorer product or its other stages."]}}]}}, "inhibitor_layers": {"W(110)": {"form": "a layer of C₆H₅N₃ from benzotriazole, held by N–W and C–W bonds (benzotriazole → C₆H₅N₃*)", "molecules_in_the_cell": 3, "molecules_per_nm2": 2.0, "height_Å": 3.4, "bonds_to_the_face": {"C–W": {"for_each_molecule": 7.0, "mean_Å": 2.44}, "N–W": {"for_each_molecule": 6.0, "mean_Å": 2.15}}, "share_of_the_face_hidden_from_above": 0.83, "widest_opening_from_above_Å": 2.2, "widest_opening_with_one_missing_Å": 6.3, "energy_of_adding_the_first_eV": {"r²SCAN+rVV10": -6.11, "rev-vdW-DF2": -5.5, "optB88-vdW": -5.25, "spread": "0.86 eV (14%)"}}, "HfO₂": {"form": "a layer of C₆H₄N₃ from benzotriazole, held by N–Hf bonds, in place of some of the face's OH (benzotriazole + OH* → C₆H₄N₃* + H₂O)", "molecules_in_the_cell": 5, "molecules_per_nm2": 4.2, "height_Å": 4.6, "bonds_to_the_face": {"N–Hf": {"for_each_molecule": 2.2, "mean_Å": 2.37}}, "share_of_the_face_hidden_from_above": 0.95, "widest_opening_from_above_Å": 1.5, "widest_opening_with_one_missing_Å": 1.6, "face's_protons_left_in_the_cell": {"O–H": 3}, "energy_of_adding_the_first_eV": {"r²SCAN+rVV10": -0.5, "rev-vdW-DF2": -0.4, "optB88-vdW": -0.48, "HSE06-D3(BJ)": -0.64, "ωB97M-V": -0.46, "spread": "0.24 eV (48%)"}, "loss_by_heat": {"equation": "C₆H₄N₃* + H* → benzotriazole", "doubts": ["Some of these results are doubtful; see the notes after them."], "note": "In r²SCAN+rVV10 its top is crossed far faster than this, and the rate is set by the escape of what leaves.", "reaction_energy_with_the_by_product_adsorbed_eV": {"r²SCAN+rVV10": 0.14, "rev-vdW-DF2": 0.1, "optB88-vdW": 0.07, "HSE06-D3(BJ)": 0.14, "ωB97M-V": 0.14, "spread": "0.07 eV (50%)"}, "reaction_energy_with_the_by_product_in_the_gas_eV": {"r²SCAN+rVV10": 1.17, "rev-vdW-DF2": 1.15, "optB88-vdW": 1.45, "HSE06-D3(BJ)": 1.21, "ωB97M-V": 1.3, "spread": "0.30 eV (26%)"}, "vibrations": "calculated", "log10_rate_per_molecule_per_second": {"r²SCAN+rVV10": [3.8, 6.3, 8.0], "rev-vdW-DF2": [4.0, 6.5, 8.2], "optB88-vdW": [0.4, 3.6, 5.7], "HSE06-D3(BJ)": [3.2, 5.9, 7.6], "ωB97M-V": [2.2, 5.0, 6.9], "spread": [3.6, 2.9, 2.5]}, "notes_on_the_results": {"doubts": ["The layer is crowded, in that its weakest molecule gains 0.4 eV less than a lone one in r²SCAN+rVV10. Any one molecule's loss can relieve that, so a fast loss may only thin the layer."]}}, "loss_by_H₂O": {"equation": "C₆H₄N₃* + H₂O → benzotriazole + OH*", "doubts": ["Some of these results are doubtful; see the notes after them."], "reaction_energy_with_the_by_product_in_the_gas_eV": {"r²SCAN+rVV10": 0.21, "rev-vdW-DF2": 0.16, "optB88-vdW": 0.34, "HSE06-D3(BJ)": 0.28, "ωB97M-V": 0.3, "spread": "0.18 eV (86%)"}, "vibrations": "calculated", "log10_rate_per_molecule_per_second": {"r²SCAN+rVV10": [3.9, 5.2, 5.4], "rev-vdW-DF2": [5.3, 5.4, 5.5], "optB88-vdW": [3.1, 4.1, 4.5], "HSE06-D3(BJ)": [3.9, 4.6, 5.0], "ωB97M-V": [2.9, 4.4, 4.8], "spread": [2.4, 1.3, 1.0]}, "notes_on_the_results": {"doubts": ["The layer is crowded, in that its weakest molecule gains 0.4 eV less than a lone one in r²SCAN+rVV10. Any one molecule's loss can relieve that, so a fast loss may only thin the layer."]}}}}, "precursor_on_a_full_layer": {"W(110)": {"cell": "1.48 nm², with 126 atoms in the slab and its layer, 2×2 k-points and a cutoff of 510 eV", "whole_molecule": {"held_by": "hydrogen bonding of its N to an inhibitor's H", "shortest_distances_Å": {"its N to an inhibitor's H": 2.35}, "height_of_its_Hf_above_the_undisturbed_layer's_highest_heavy_atom_Å": 1.6, "bader_charge_of_the_bound_molecule_e": 0.02, "binding_energy_eV": {"r²SCAN+rVV10": -1.12, "rev-vdW-DF2": -0.94, "optB88-vdW": -1.25, "spread": "0.31 eV (28%)"}, "vibrations": "estimated", "desorption": {"log10_prefactor_per_second_at_250_C": 19.1, "log10_rate_constant_per_second": {"r²SCAN+rVV10": [7.0, 9.3, 10.9], "rev-vdW-DF2": [9.2, 11.1, 12.4], "optB88-vdW": [5.5, 8.1, 9.9], "spread": [3.7, 3.0, 2.5]}}}, "fastest_reaction_by_r²SCAN+rVV10_at_250_C": {"equation": "[C₆H₄N₃]H* + Hf(NMe₂)₄ → [C₆H₄N₃]Hf(NMe₂)₃* + HNMe₂, where the inhibitor's group is in square brackets", "sort": "an attack at the inhibitor's own N–H", "lengths_at_its_top_Å": {"N–H, parting": 1.22, "H–N, forming": 1.39, "Hf–N, forming": 3.72}, "reaction_energy_with_the_by_product_in_the_gas_eV": {"r²SCAN+rVV10": -1.06, "rev-vdW-DF2": -0.78, "optB88-vdW": -0.93, "spread": "0.28 eV (26%)"}, "desorption_barrier_of_the_by_product_eV": {"r²SCAN+rVV10": 0.66, "rev-vdW-DF2": 0.57, "optB88-vdW": 0.72, "spread": "0.15 eV (23%)"}, "vibrations": "estimated", "log10_prefactor_per_second_at_250_C": 10.4}, "other_reactions": [{"equation": "Hf(NMe₂)₄ → C₈H₂₃HfN₄* + H*, by C–H scission"}, {"equation": "Hf(NMe₂)₄ → Hf(NMe₂)₃* + NMe₂*"}]}, "HfO₂": {"note": "These take the layer as given, though r²SCAN+rVV10 doesn't show it to stay at 150 or 250 or 350 °C.", "not_searched": ["The clean face's reaction Hf(NMe₂)₄ → Hf(NMe₂)₃* + NMe₂* wasn't searched here."], "whole_molecule": {"held_by": "no bond or hydrogen bond, going by distances", "shortest_distances_Å": {"its Hf to an inhibitor's H": 3.13}, "height_of_its_Hf_above_the_undisturbed_layer's_highest_heavy_atom_Å": 1.8, "bader_charge_of_the_bound_molecule_e": 0.01, "binding_energy_eV": {"r²SCAN+rVV10": -0.86, "rev-vdW-DF2": -0.72, "optB88-vdW": -1.09, "HSE06-D3(BJ)": -0.85, "ωB97M-V": -0.99, "spread": "0.37 eV (43%)"}, "vibrations": "estimated", "desorption": {"log10_prefactor_per_second_at_250_C": 19.1, "log10_rate_constant_per_second": {"r²SCAN+rVV10": [10.2, 11.9, 13.1], "rev-vdW-DF2": [11.8, "at once", "at once"], "optB88-vdW": [7.5, 9.7, 11.2], "HSE06-D3(BJ)": [10.3, 12.0, "at once"], "ωB97M-V": [8.7, 10.7, 12.0], "spread": [4.3, null, null]}}}, "other_reactions": [{"equation": "O–H* + Hf(NMe₂)₄ → O–Hf(NMe₂)₃* + HNMe₂", "doubts": ["Its way in between the inhibitors wasn't followed all the way from the gas, and may have a higher point.", "Some of these results are doubtful; see the notes after them."], "r²SCAN+rVV10": {"reaction_energy_with_the_by_product_in_the_gas_eV": 1.45}, "notes_on_the_results": {"doubts": ["Its saddle wasn't followed down to the reactants and the products.", "The search drew one of the face's own O atoms 3.4 Å up, and the energies include that. No barrier to that was calculated.", "The search drew one of the face's own O atoms 3.4 Å up in the products, and the energies include that. No barrier to that was calculated.", "Other bonds changed too, or an inhibitor was pushed up, and the energies include that."]}}, {"equation": "Hf(NMe₂)₄ → HfC₈H₂₄N₄(H)*, with what it took from the face in brackets", "doubts": ["Some of these results are doubtful; see the notes after them."], "notes_on_the_results": {"doubts": ["Its product is a neutral HfC₁₄H₂₉N₇ with no bond to the face or the layer, which could desorb. That wasn't calculated, so its rate isn't that of anything's staying, and leaves out any escape before that product falls back.", "The search moved inhibitors by up to 2.9 Å across the face, and the energies include that. No barrier to those moves was calculated, so the layer may block more than this shows.", "Other bonds changed too, or an inhibitor was pushed up, and the energies include that."]}}]}}, "precursor_on_a_layer_with_one_molecule_missing": {"W(110)": {"cell": "1.48 nm², with 112 atoms in the slab and its layer, 2×2 k-points and a cutoff of 510 eV", "not_searched": ["No further reaction was searched, since in the learned potential the precursor reacts freely with the face itself."], "whole_molecule": {"held_by": "bonding of its Hf to the face's W and bonding of its N to the face's W", "shortest_distances_Å": {"its Hf to the face's W": 3.04}, "height_of_its_Hf_above_the_undisturbed_layer's_highest_heavy_atom_Å": 0.4, "bader_charge_of_the_bound_molecule_e": -0.28, "binding_energy_eV": {"r²SCAN+rVV10": -2.44, "rev-vdW-DF2": -1.83, "optB88-vdW": -1.83, "spread": "0.61 eV (25%)"}, "vibrations": "estimated", "desorption": {"log10_prefactor_per_second_at_250_C": 25.8, "log10_rate_constant_per_second": {"r²SCAN+rVV10": [-2.5, 2.9, 6.5], "rev-vdW-DF2": [4.8, 8.8, 11.5], "optB88-vdW": [4.8, 8.8, 11.5], "spread": [7.3, 5.9, 5.0]}}}, "fastest_reaction_by_r²SCAN+rVV10_at_250_C": {"equation": "Hf(NMe₂)₄ → C₈H₂₃HfN₄* + H*, by C–H scission", "sort": "scission of one of its C–H bonds", "lengths_at_its_top_Å": {"C–H, parting": 1.46}, "vibrations": "estimated", "log10_prefactor_per_second_at_250_C": 13.2}}, "HfO₂": {"note": "These take the layer as given, though r²SCAN+rVV10 doesn't show it to stay at 150 or 250 or 350 °C.", "not_searched": ["The clean face's reaction Hf(NMe₂)₄ → Hf(NMe₂)₃* + NMe₂* wasn't searched here."], "whole_molecule": {"held_by": "no bond or hydrogen bond, going by distances", "shortest_distances_Å": {"its H to an inhibitor's H": 2.13}, "height_of_its_Hf_above_the_undisturbed_layer's_highest_heavy_atom_Å": 0.8, "bader_charge_of_the_bound_molecule_e": 0.0, "binding_energy_eV": {"r²SCAN+rVV10": -0.79, "rev-vdW-DF2": -0.69, "optB88-vdW": -1.05, "HSE06-D3(BJ)": -0.86, "ωB97M-V": -0.91, "spread": "0.36 eV (46%)"}, "vibrations": "estimated", "desorption": {"log10_prefactor_per_second_at_250_C": 19.1, "log10_rate_constant_per_second": {"r²SCAN+rVV10": [11.0, 12.5, "at once"], "rev-vdW-DF2": [12.2, "at once", "at once"], "optB88-vdW": [8.0, 10.1, 11.5], "HSE06-D3(BJ)": [10.2, 11.9, 13.1], "ωB97M-V": [9.6, 11.5, 12.7], "spread": [4.2, null, null]}}}, "fastest_reaction_by_r²SCAN+rVV10_at_250_C": {"equation": "Hf(NMe₂)₄ → HfC₈H₂₄N₄(H)*, with what it took from the face in brackets", "doubts": ["Some of these results are doubtful; see the notes after them."], "sort": "a reaction in which the face's O–H bond parts", "lengths_at_its_top_Å": {"O–H, parting": 1.01, "N–H, forming": 1.9}, "vibrations": "calculated and estimated", "log10_prefactor_per_second_at_250_C": 9.8, "notes_on_the_results": {"doubts": ["Its saddle wasn't followed down to the reactants and the products.", "Other bonds changed too, or an inhibitor was pushed up, and the energies include that."]}}, "other_reactions": [{"equation": "O–H* + Hf(NMe₂)₄ → O–Hf(NMe₂)₃* + HNMe₂", "doubts": ["Some of these results are doubtful; see the notes after them."], "r²SCAN+rVV10": {"reaction_energy_with_the_by_product_in_the_gas_eV": 0.0}, "notes_on_the_results": {"doubts": ["Its saddle wasn't followed down to the reactants and the products.", "The search drew one of the face's own O atoms 2.6 Å up, and the energies include that. No barrier to that was calculated.", "The search drew one of the face's own O atoms 2.7 Å up in the products, and the energies include that. No barrier to that was calculated.", "Other bonds changed too, or an inhibitor was pushed up, and the energies include that."]}}]}}, "comparison": {"about": "These are calculated steps on ideal slabs, and no forecast of whether or where a film grows, even where the methods agree. A rule that we built on such steps called 22 of 50 published cases of selective deposition rightly (44%), where always saying “no selectivity” gets 25. What follows comes from the same states as the rates above. The precursor's uptake is how often an empty site gains it for at least a second. Where the bound molecule stays that long, every collision is assumed to count, less any that a calculated saddle before that state turns back. Otherwise it's the collisions times the chance of its likeliest reaction that leaves its central atom there. It has a range where a product can fall back or carry that atom off, or where the whole molecule, if it ignored its neighbours, would fill most sites but leaves within a second, as the further step that uses that state up takes a second or no time. Where r²SCAN+rVV10 has a by-product leave within that second, its calculated exit is the further step, and gives no range. By our own criterion the inhibitor stays where a lone molecule takes the layer's form within 100 s at 100 Pa, and then can't return to the gas within a second. A form that loses an H to a metal, or an acidic one to a bare metallic nitride's N or a metal's adsorbed O (whose hop to the metal is assumed), stays instead unless it's over 0.2 eV uphill in free energy, with that H adsorbed or gone as H₂ at 0.1 Pa, and always where we lack the H's energy. The layer is then taken to be complete, unless heat removes one of its molecules, or takes one over the top of a scission on a metal (other than a β hydrogen's), within a second, which may only thin it, and the precursor then has no rate. Nor has it where a form that wouldn't last crosses such a top, or loses one of two fragments other than H, sooner than it returns to the gas. Otherwise, where no form stays the surface is taken to be clean, though a few molecules may still break there, and where only another form does, whose layer wasn't calculated, the precursor has no rate. A layer is full by our own cut-off on what a further molecule gains, and a missing molecule's site is as it was before the inhibitor came. Further bonds, cross-links and reactions of a molecule's leftover ligands are left out, and only a few sorts of loss were searched. A form that has given off a by-product is assumed not to return, though on a hydroxylated oxide it might, by taking a neighbouring OH's proton.", "the_inhibitor's_fate": {"W(110)": {"note": "These leave out its decomposition, which has no calculated rate.", "r²SCAN+rVV10": ["stays unless it decomposes", "stays unless it decomposes", "stays unless it decomposes"], "rev-vdW-DF2": ["stays unless it decomposes", "stays unless it decomposes", "stays unless it decomposes"], "optB88-vdW": ["stays unless it decomposes", "stays unless it decomposes", "stays unless it decomposes"]}, "HfO₂": {"r²SCAN+rVV10": ["has no known fate (its layer's energies and a lone molecule's disagree)", "has no known fate (its layer's energies and a lone molecule's disagree)", "thins or decomposes"], "rev-vdW-DF2": ["has no known fate (its layer's energies and a lone molecule's disagree)", "has no known fate (its layer's energies and a lone molecule's disagree)", "thins or decomposes"], "optB88-vdW": ["has no known fate (its layer's energies and a lone molecule's disagree)", "has no known fate (its layer's energies and a lone molecule's disagree)", "thins or decomposes"], "HSE06-D3(BJ)": ["stays in another form", "has no known fate (its layer's energies and a lone molecule's disagree)", "thins or decomposes"], "ωB97M-V": ["has no known fate (its layer's energies and a lone molecule's disagree)", "has no known fate (its layer's energies and a lone molecule's disagree)", "thins or decomposes"]}}, "log10_of_the_precursor's_uptake_on_W(110)_over_that_on_HfO₂": {"without the inhibitor": {"r²SCAN+rVV10": [0.0, 0.0, 0.0], "rev-vdW-DF2": [0.0, 0.0, 0.2], "optB88-vdW": [0.0, 0.0, 0.0], "spread": [0.0, 0.0, 0.2]}}, "at_250_C": {"the inhibitor": "By r²SCAN+rVV10, on W(110) the inhibitor stays unless it decomposes, and on HfO₂ it has no known fate (its layer's energies and a lone molecule's disagree). On W(110) one more molecule would still lower the free energy, by about 1.3 eV, so a real layer is probably denser, and may block better. On W(110) no rate is given for the layer's loss by heat or H₂O. On HfO₂ the inhibitor would react in about 10^2.6 s, so a longer dose or a slightly lower barrier would leave some of it.", "without the inhibitor": "By r²SCAN+rVV10, on W(110) the precursor binds by 4.0 eV and stays, and is assumed to be taken up at every collision, which is an upper limit, as any barrier on its way in is left out. On HfO₂ the precursor is taken up by reacting (O–H* + Hf(NMe₂)₄ → O–Hf(NMe₂)₃* + HNMe₂), at about 10^4 s⁻¹. Its calculated uptake is within tenfold on the two by all 3 methods. It's over 1 s⁻¹ on both by all 3 methods."}}}